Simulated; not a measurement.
{"material": "amorphous Si₆₀Mg₄₀ oxide", "family": "silicate, aluminate and oxynitride glasses", "design": {"Al": 0, "Mg": 40, "Sr": 0, "La": 0, "Y": 0, "Sc": 0, "Ta": 0, "Ti": 0, "nitrogen": 0}, "nominal_atomic_percent": {"Si": 23.08, "Mg": 15.38, "O": 61.54}, "method": "A learned potential (a NEP fitted to r²SCAN) cooled 16 melts of about 399 atoms from 3960 K at 7 K/ps in LAMMPS. Anions were kept from pairing in the melts, and any percentage of N in the name is of the anions. The densities and neighbours are the potential's, at 300 K, over the 16 that stayed amorphous. The mean coordination counts the anions around a cation, which lie within 2.7 Å of Mg and 2.1 Å of Si. The neighbours are counted in the same way. The rest are means over small cells, which the potential quenched faster. r²SCAN in the DFT code relaxed the atoms without spin, in a cell whose volume the potential had set, and HSE06 was run on the result. A gap lies between a cell's highest filled and lowest empty levels at Γ, so tail and defect states count. The formation energy is from the elements' crystals and O₂ and N₂ molecules, with no correction. The quench is many orders of magnitude faster than any real melt's, and the glass has no hydrogen or pores, so a deposited film may be denser or lighter. This composition may crystallise or unmix when it is really melted.", "check_against_measurements": {"summary": "This method's density was compared with 56 measurements on bulk silicate, aluminate and oxynitride glasses, of which 23 were new after the potential's last refit. It was 4% low on average and 11% low at worst, in the only glass with Ta, and a change between two glasses was off by 3.7% (root mean square). Only one glass had Ti, and every one with nitrogen also had Mg, Sr, Sc, Y or La. The number density is the same quantity over the known mean mass, so it has the same errors. No deposited film was compared, and nor was any gap, formation energy or coordination number.", "properties": {"density": {"bar": "met", "least_change_taken_as_resolved": "8%"}, "number density": {"bar": "met", "least_change_taken_as_resolved": "8%"}}}, "density_g_per_cm3": {"mean": 2.514, "standard_error": 0.01}, "atoms_per_nm3": {"mean": 75.443, "standard_error": 0.309}, "mean_coordination": {"mean": 4.279, "standard_error": 0.011}, "formation_energy_ev_per_atom": {"mean": -2.919, "standard_error": 0.004}, "r2scan_gap_ev": {"mean": 4.528, "standard_error": 0.062}, "hse06_gap_ev": {"mean": 5.636, "standard_error": 0.059}, "each_glass_density_g_per_cm3": [2.55, 2.449, 2.546, 2.44, 2.541, 2.494, 2.559, 2.564, 2.526, 2.563, 2.524, 2.537, 2.464, 2.498, 2.487, 2.48], "neighbours": {"Mg": {"O": {"number": 4.695, "distance_angstrom": 2.079}}, "Si": {"O": {"number": 4.002, "distance_angstrom": 1.631}}}, "small_cells": {"asked": 6, "relaxed": 6, "with_hse06": 6, "whose_relaxation_ended_early": 0, "with_crystalline_order": 0}, "run_times": ["a learned potential's quench at 7 K/ps in LAMMPS, 4 melts to a run, 4 runs (398 to 400 atoms): 2,809 to 3,095 s each on 4 vCPUs (AMD EPYC).", "a learned potential's quench of 6 small cells in LAMMPS (78 atoms): 199 s on 4 vCPUs (AMD EPYC).", "r²SCAN relaxation, 6 runs (78 atoms): 17 to 41 s each on 16 vCPUs (AMD EPYC, Intel Xeon).", "r²SCAN single point, 6 runs (78 atoms): 6 to 7 s each on 16 vCPUs (AMD EPYC).", "HSE06 single point, 6 runs (78 atoms): 12 to 29 s each on 16 vCPUs (AMD EPYC, Intel Xeon)."]}